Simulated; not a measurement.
{"formula": "Nb11W", "space_group": "Immm", "property": "optical response and colour of a metal", "method": {"name": "r²SCAN", "program": "dft", "known_error": "In our tests on 21 metals, its reflectance near 633 nm missed the measured one by 4 percentage points in the median, but by 19 to 28 in copper, TiN and AuAl₂, and in an earlier test by 38 in VN."}, "notes": ["The spectrum is that of independent particles, without local fields or spin–orbit coupling. The free electrons' damping isn't calculated, but taken as 0.1 eV. The transitions between bands are smeared by 0.1 eV, and their lifetimes, which would smooth peaks and dips, are left out.", "A reflectance is a flat surface's at normal incidence, and the colour is that of its mirror reflection in daylight. They and ε are means over polarisations. The film is free-standing and has that mean ε, and the sunlight is AM1.5G. The sphere is far smaller than the wavelength, and a value for a range is a mean over photon energy.", "The lowest plasmon is taken as the first energy at which ε₁ rises through zero with an ε₂ under 2, or under 5 if that zero is sharp. The strongest peak of energy loss can lie far higher. Over 8 eV ε₁ often grazes zero, so the plasmon can be many eV wide, and another zero could have counted. Its energy hasn't been tested against measurement."], "values": {"unscreened_plasma_energy_of_free_electrons_eV": 6.77, "least_unscreened_plasma_energy_over_polarisations_eV": 6.72, "polarisation_of_plasmon_and_onset": "none, as they are those of the mean ε", "lowest_plasmon_eV": 10.57, "interband_onset_eV": null, "reflectance_percent": {"450 nm": 57, "550 nm": 55, "633 nm": 57, "650 nm": 58}, "permittivity_at_633_nm": {"ε1": -3.2, "ε2": 20}, "interband_ε2": {"0.5 eV": 71, "0.75 eV": 19, "1 eV": 12, "1.25 eV": 13, "1.5 eV": 15, "2 eV": 20, "3 eV": 19, "5 eV": 23}, "plasmonic_quality_−ε1/ε2_at_633_nm": 0.16, "colour_CIELAB": {"L*": 79, "a*": 2, "b*": -1, "C*": 2}, "sunlight_absorbed_by_an_opaque_piece_percent": 31, "daylight_through_a_10_nm_film_percent": 21, "width_of_hyperbolic_range_eV": 0.0, "absorption_of_a_small_sphere_in_water_um2_per_um3": {"400 to 700 nm": 12, "700 to 1350 nm": 4.6}, "mean_interband_ε2_from_800_to_2500_nm": 20}, "structure": {"cell": {"a": 4.619, "b": 9.355, "c": 9.89}, "sites": [["Nb", "2a", 0, 0, 0], ["Nb", "4h", 0, 0.2515, 0.5], ["Nb", "4i", 0, 0, 0.337], ["Nb", "4j", 0.5, 0, 0.1667], ["Nb", "8l", 0, 0.2549, 0.1644], ["W", "2d", 0.5, 0, 0.5]], "relaxed_in": "r²SCAN", "starting_structure": "a guess, made by putting other elements into another crystal's structure, and relaxing or resizing it with learned potentials"}, "ground_state": {"method": "r²SCAN", "program": "dft", "energy_above_hull_meV_per_atom": 5, "magnetic_order": "none"}, "notes_on_the_results": {"notes": ["The free electrons' plasma energy is 6.77 eV (6.7 along a, 6.8 along b and 6.8 along c). The mean ε₁ first rises through zero at 3.75 eV, but with an ε₂ of 14 that is too damped to count as a plasmon. The lowest zero that is sharp, or has little loss, is the plasmon at 10.57 eV.", "Up to 8 eV, the mean ε₂ of the transitions between bands has local peaks of 22 at 2.6 eV and 27 at 4.8 eV. It is already over 1 at 0.3 eV, the lowest energy that is looked at, so no onset is given. A clear window, in which it stays under 1 just above the plasmon, is looked for only where the plasmon lies under 5 eV.", "Between 0.5 and 5 eV, a small sphere of it in water absorbs with its most prominent peak at 3.80 eV, where its cross-section for each volume is 26 μm² per μm³ and ε is 0.22 + 14i for the polarisation that absorbs most. The sphere's plasmon needs ε₁ near −3.5 and a small ε₂.", "From 2.40 eV to 2.56 eV, ε₁ is negative for one polarisation and positive for another, and that is the widest of several such stretches. But to count as hyperbolic it has to be larger in size than ε₂ in both, and no such range is 0.05 eV wide. Within that stretch it comes nearest at 2.48 eV, where ε is −0.41 + 22i along a, 0.30 + 21i along b and −0.49 + 21i along c."]}, "run_times": {"this_property": ["r²SCAN single point with independent-particle optics (12 atoms, 320 k-points, 123 empty bands): 58 min on 16 vCPUs (AMD EPYC)."]}}